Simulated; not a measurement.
{"fragment": "Ni(dmap)2", "formula": "NiC10H24N2O2", "covered_by": "I*, 6 in the cell, or 3.9 a nm²", "abbreviations": {"dmap": "1-dimethylamino-2-propoxide, C5H12NO"}, "face": "NiSi(111)", "about": "Part of a network of reactions for the thermal atomic layer deposition of NiSi on itself. The slab was cut from the crystal at rev-vdW-DF2's lattice (a = 5.156, b = 3.364, c = 5.600 Å), and is 8.2 Å thick, with its lowest 57% of atoms held and Ni and Si outermost. In rev-vdW-DF2 it had the lowest surface energy, by only 1 to 3%, of 39 endings of 9 low-index faces that aren't polar, each in its smallest cell, at chemical potentials midway between those of the film's equilibria with its two neighbouring solids. In rev-vdW-DF2's tests of this slab with Cl, CO and an adatom, a finer k-mesh than the energies' moved an energy of adsorption by up to 0.01 eV (0.8%), a wider cell (where the site was the same) by 0.009 eV (0.7%), and more held layers by 0.03 eV (2.3%), where the percentages are of those energies' mean size.", "method": "Plane-wave PAW DFT in our DFT code. rev-vdW-DF2 made the structures and vibrations, from starts that learned potentials proposed, and r²SCAN+rVV10, optB88-vdW and RPBE are single points on those structures. optB88-vdW is close kin to rev-vdW-DF2, so their agreement shows little. RPBE has no dispersion, so it binds large fragments too weakly, to the slab and to each other. A star marks what is adsorbed. Energies are electronic, with no zero-point energy unless they say so. PET-MAD ran with D3 dispersion. The slab is Ni56Si64, with its lowest 68 atoms held, in a cell of 1.54 nm² by 30 Å, with a dipole correction. Its k-mesh is 2×2 shifted for structures and 3×3 shifted for energies, which are extrapolated from a Gaussian smearing of 0.2 eV. Each energy had a search for lower electronic states. rev-vdW-DF2's also tested for a magnet, and the other methods have spin only where it found one. In a bond or a structure the slab's atoms are marked (s) and the layer's (l), and z is from the slab's highest atom under the layer alone. Atoms count as bonded within 1.22 times the sum of their covalent radii plus 0.1 Å, and hollows of different stacking aren't told apart. Wavenumbers are with the slab held still, so by the reduced mass the stretch of a bond to one of its atoms is too low, by up to about half where that atom is much the lighter. The layer is held still too, so the stretch of a heavy atom's bond to one of its light atoms can be several times too low. The layer's copies are spectators, and whatever the equation names is added to them. Every structure has that same count, which stay whole on the slab but are arranged anew, and its energy is taken against the layer alone, as its own search arranged it, which needn't be the lowest way. What is added can squeeze the spectators into the rest of a small cell, which can cost more than on a wide face at this coverage. Only a metal atom that is added, bare or in a complex, may bond to spectators, and not if one of its ligands is their like. Any other bond to one counts as another species, and so as another step. Whether such a layer would form, or last at a process's temperature, isn't tested here.", "the_layer_alone_in_rev-vdW-DF2": {"copies_by_their_bonds": {"I to 1 Si": 4, "I to 1 Ni and 1 Si": 2}}, "known_errors": ["Against 9 binding energies of H, O and small molecules on Ru, Rh and Ir, derived from measurements, the mean absolute error was 0.33 eV (29% of the mean size) in rev-vdW-DF2, 0.49 (43%) in r²SCAN+rVV10, 0.33 (29%) in optB88-vdW and 0.29 (25%) in RPBE. In rev-vdW-DF2, all of them were too strong. RPBE's error is mostly that of NH₃ and two alkanes, which it binds too weakly or not at all. In rev-vdW-DF2, 7 differences between them of over 0.2 eV (0.61 on average) were 25% off, and 100% had the right sign. So rev-vdW-DF2 missed our pass mark (0.2 eV and 25%, with differences under 50% off and 85% right in sign). Trends between faces are barely tested. No measured case had a halogen, a precursor or a large ligand, or was on Mo or a compound.", "In all 26 whole reactions that were checked against tabulated enthalpies (of metal halides, carbonyls and RuO₄), all four methods put the way from the gaseous precursor to the film too far uphill, by a mean 1.6 to 1.9 eV a molecule (47% to 57% of the mean size). Their spread doesn't show this error, and how it's shared among the steps is unknown.", "That check is of clean faces. Among spectators only two values were checked, water's binding among O on Ru and CO's barrier to burning among O on Rh (with 0.44 of a layer, against the measured 0.5), and the mean absolute error was 0.18 eV (20% of the mean size) in rev-vdW-DF2, 0.33 (37%) in r²SCAN+rVV10, 0.18 (21%) in optB88-vdW and 0.27 (30%) in RPBE. These are too few for a pass.", "A lower arrangement may exist. A fragment that is no step's reactant has seldom had such a start.", "Of 161 random states and tops on covered faces, a search twice as long from another seed found one lower by over 0.1 eV for 29 (18%), by 1.12 eV at most, and only a higher one for 25. It found one for 1 of the 2 that had none.", "In 14 random cases with no spin in the narrower cells, VASP's r²SCAN+rVV10 gave the saddles' heights over their two ends within 0.008 eV of this program's on average (1.0% of their mean size), and 0.04 eV at worst."], "search": "The learned potential PET-MAD relaxed 56 starts, and then 32 changes to the lowest. The starts brought the free molecule down onto the layer or into a hole in it, or took its poses from the clean face, so a lower form may lie behind a barrier. One more had DFT's state on the clean face, held while the spectators settled. Another learned potential relaxed the lowest again. DFT relaxed 5 of the proposed structures. The given state is from one that was taken from the path of a step.", "reaction": "Ni(dmap)2(g) → Ni(dmap)2*", "its_energy_eV": {"covered": {"rev-vdW-DF2": -3.87, "r²SCAN+rVV10": -4.16, "optB88-vdW": -4.1, "RPBE": -1.04, "range": "3.12 eV, 95% of their mean size (0.29 eV without RPBE)", "signs": "agree"}, "clean": {"rev-vdW-DF2": -4.71, "r²SCAN+rVV10": -5.07, "optB88-vdW": -4.87, "RPBE": -2.73}}, "rise_from_the_clean_face_eV": {"rev-vdW-DF2": 0.84, "r²SCAN+rVV10": 0.91, "optB88-vdW": 0.77, "RPBE": 1.69, "range": "0.92 eV, 87% of their mean size (0.14 eV without RPBE)", "signs": "agree"}, "in_rev-vdW-DF2": {"bonded": "Ni to 2 Ni and 3 Si; O to 1 Si (×2)", "bonded_on_the_clean_face": "Ni to 2 Ni and 3 Si; O to 1 Si (×2)", "bonds_to_the_slab_Å": {"Ni1–Si(s)": [2.16, 2.26, 2.55], "Ni1–Ni(s)": [2.67, 2.71], "O8–Si(s)": [1.69], "O27–Si(s)": [1.66]}, "own_bonds_Å": {"C2–C6": 1.51, "Ni1–O8": 2.19, "C6–O8": 1.47, "C6–C9": 1.54, "C9–N12": 1.46, "N12–C13": 1.46, "N12–C17": 1.46, "C21–C25": 1.52, "C25–O27": 1.45, "C25–C28": 1.54, "Ni1–N31": 2.07, "C28–N31": 1.5, "N31–C32": 1.48, "N31–C36": 1.49}, "bader_charge_e": -1.56, "bader_charges_e": {"Ni1": -0.01, "C2": 0.02, "C6": 0.42, "O8": -1.33, "C9": 0.33, "N12": -0.95, "C13": 0.34, "C17": 0.34, "C21": 0.03, "C25": 0.47, "O27": -1.34, "C28": 0.28, "N31": -0.92, "C32": 0.29, "C36": 0.28}, "work_function_eV": {"the_layer_alone": 4.93, "with_it": 4.06}, "to_the_nearest_spectators_Å": ["H19–I(l) 3.02", "H22–I(l) 3.39", "H38–I(l) 3.48"], "structure_Å": "Ni1 0.00 0.00 1.05; C2 2.76 2.23 2.93; H3 3.46 2.65 3.67; H4 2.83 2.84 2.02; H5 1.74 2.34 3.34; C6 3.07 0.78 2.64; H7 4.06 0.67 2.16; O8 2.09 0.29 1.66; C9 3.04 -0.15 3.86; H10 2.44 0.31 4.68; H11 2.53 -1.08 3.56; N12 4.36 -0.54 4.36; C13 4.25 -1.66 5.27; H14 3.77 -2.51 4.77; H15 3.65 -1.42 6.18; H16 5.26 -1.97 5.60; C17 5.07 0.57 4.98; H18 4.52 0.97 5.87; H19 5.21 1.39 4.27; H20 6.06 0.24 5.31; C21 -2.56 -3.04 3.71; H22 -2.49 -4.11 3.49; H23 -1.76 -2.78 4.42; H24 -3.53 -2.84 4.19; C25 -2.46 -2.24 2.42; H26 -1.51 -2.49 1.90; O27 -3.58 -2.64 1.60; C28 -2.54 -0.71 2.60; H29 -3.15 -0.47 3.50; H30 -3.07 -0.29 1.73; N31 -1.24 0.04 2.71; C32 -0.48 -0.42 3.89; H33 -1.11 -0.37 4.79; H34 -0.12 -1.44 3.74; H35 0.39 0.24 4.03; C36 -1.59 1.47 2.94; H37 -0.68 2.07 3.00; H38 -2.20 1.85 2.11; H39 -2.16 1.57 3.88; Ni(s) 0.63 0.15 -1.58; Si(s) -0.46 1.74 -0.31; Si(s) -1.04 -1.14 -0.46; Ni(s) 1.04 -2.09 -0.25; Si(s) 2.34 -0.10 0.03; Si(s) -3.52 -3.16 0.02; I(l) 7.33 2.09 2.23; I(l) -4.64 -6.33 2.09; I(l) -2.76 5.27 2.43"}, "notes_on_the_results": {"doubts": ["In rev-vdW-DF2 1 of 6 starts of Ni(dmap)2* on the clean face didn't stay as they were. The lowest of those became Ni(dmap)* + dmap*, 0.53 eV above the given state, which may be short-lived."]}, "run_times": ["a search for a fragment's layers with the learned potential PET-MAD (136 atoms): 3,030 s on 16 vCPUs (AMD EPYC).", "anneals by molecular dynamics, and relaxations with a learned potential, and not DFT (126 atoms): 107 s on one shared H100.", "relaxations with a learned potential, and not DFT, 2 runs (126 to 165 atoms): 1 s each on one shared H100.", "rev-vdW-DF2 relaxation of a slab in our DFT code, 9 runs (126 to 165 atoms): 106 to 2,498 s each on 16 vCPUs (AMD EPYC, Intel Xeon).", "rev-vdW-DF2 single point on a slab in our DFT code, with a search for lower electronic states, 7 runs (126 to 165 atoms): 74 to 2,286 s each on 16 vCPUs (AMD EPYC, Intel Xeon).", "a search for a fragment's poses with the learned potential PET-MAD (159 atoms): 4,550 s on 16 vCPUs (Intel Xeon).", "a search for a fragment's poses among spectators with the learned potential PET-MAD (165 atoms): 2,304 s on 16 vCPUs (Intel Xeon).", "a search for spectators' places around a held fragment with the learned potential PET-MAD (165 atoms): 372 s on 16 vCPUs (Intel Xeon).", "r²SCAN+rVV10 single point on a slab in our DFT code, with a search for lower electronic states, 3 runs (126 to 165 atoms): 509 to 626 s each on 16 vCPUs (Intel Xeon).", "optB88-vdW single point on a slab in our DFT code, with a search for lower electronic states, 3 runs (126 to 165 atoms): 107 to 447 s each on 16 vCPUs (AMD EPYC, Intel Xeon).", "RPBE single point on a slab in our DFT code, with a search for lower electronic states, 3 runs (126 to 165 atoms): 74 to 150 s each on 16 vCPUs (AMD EPYC, Intel Xeon).", "rev-vdW-DF2 force constants of an adsorbate by finite differences in our DFT code, 7 runs (165 atoms): 1,200 to 2,050 s each on 16 vCPUs (AMD EPYC, Intel Xeon).", "rev-vdW-DF2 relaxation with a molecule's height held in our DFT code, with the learned potential PET-MAD choosing the steps, 2 runs (165 atoms): 474 to 1,575 s each on 16 vCPUs (AMD EPYC, Intel Xeon).", "r²SCAN+rVV10 single point on a slab in our DFT code, with a search for lower electronic states (165 atoms): 430 s on 32 vCPUs (AMD EPYC).", "optB88-vdW single point on a slab in our DFT code, with a search for lower electronic states (165 atoms): 307 s on 32 vCPUs (AMD EPYC).", "RPBE single point on a slab in our DFT code, with a search for lower electronic states (165 atoms): 367 s on 32 vCPUs (Intel Xeon)."]}